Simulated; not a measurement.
{"formula": "Ba2Au2Sn3", "space_group": "Cmcm", "property": "orbital make-up of the electronic states", "method": {"name": "r²SCAN, with Löwdin's projections of the states", "program": "our DFT code", "known_error": "In our tests on 61 crystals, our DFT code and VASP agreed within 0.05 eV on a centre and 1 point on a share nine times in ten, but another choice of orbitals often changes a share by 10 to 60% of itself, and typically moves a centre by 0.1 eV, or by 0.3 for an early metal's d and 0.7 for a metal's p."}, "notes": ["Our DFT code projects the states on free atoms' orbitals, made orthogonal by Löwdin's method, and our own script averages over energy, so counts and shares are approximate.", "A shell's centre is the mean energy of the middle 80% of its filled states, over all its element's atoms, and its marks are the means around their 10% and 90% points. Its count includes its share of the bonds, so a formally empty shell has one too.", "Energies are from the Fermi level, and states are counted down to −12 eV, or −17 for Ba 5p, Sn 5s and Sn 5p. A shell may have gaps between its marks, so its centre is a mean and needn't be a level. Weight in a distant band can pull a mark far out, and the centre too.", "Densities of states are of both spins, and are converged to about 5%, except beside narrow peaks and in dips. Those at the Fermi level are averaged over about 0.1 eV, so beside a steep edge they take in its tail.", "The rest of the states lies in shells that aren't named, such as most elements' outer s, or in no orbital, as between the atoms. Most metals' empty p shells aren't projected on, so their neighbours' counts and shares take in part of that weight.", "The empty d shell of Ba is projected on for the shares, and not for the counts.", "The d shell of Ba is wide enough to take in part of the neighbours' states, so its weight at the Fermi level can be too high.", "These states are calculated without spin–orbit coupling, which would split Au 5d, Ba 5p and Sn 5p."], "structure": {"cell": {"a": 5.074, "b": 21.45, "c": 7.63}, "sites": [["Ba", "4c", 0, 0.0611, 0.25], ["Ba", "4c", 0, 0.8359, 0.25], ["Au", "8f", 0, 0.3145, 0.5638], ["Sn", "4c", 0, 0.2285, 0.25], ["Sn", "8f", 0, 0.4383, 0.0674]], "relaxed_in": "r²SCAN", "starting_structure": "a calculated one from the Alexandria database"}, "values": {"filled_shells": {"Ba 5p": {"electrons_per_atom": 6.0, "centre_eV": -13.6, "lower_mark_eV": -13.9, "upper_mark_eV": -13.0}, "Au 5d": {"electrons_per_atom": 9.7, "centre_eV": -4.16, "lower_mark_eV": -5.1, "upper_mark_eV": -3.1}, "Sn 5s": {"electrons_per_atom": 1.6, "centre_eV": -7.1, "lower_mark_eV": -9.0, "upper_mark_eV": -2.5}, "Sn 5p": {"electrons_per_atom": 3.3, "centre_eV": -2.16, "lower_mark_eV": -6.2, "upper_mark_eV": -0.4}}, "states_at_the_fermi_level_per_eV_per_atom": 0.36, "mean_states_per_eV_per_atom_in_ranges_from_the_fermi_level": {"−1.5 to 0 eV": 0.57, "−0.3 to 0 eV": 0.47, "0 to 0.3 eV": 0.34, "0 to 1.5 eV": 0.33}, "shares_at_the_fermi_level_percent": {"Sn 5p": 52, "Ba 5d": 28, "Au 5d": 8, "Sn 5s": 4, "the rest": 9}, "states_at_the_fermi_level_per_eV_per_atom_of_its_element": {"Ba 5d": 0.35, "Au 5d": 0.1, "Sn 5s": 0.031, "Sn 5p": 0.44}}, "ground_state": {"method": "r²SCAN", "program": "our DFT code", "energy_above_hull_meV_per_atom": 101, "magnetic_order": "none"}, "notes_on_the_results": {"notes": ["Within 1.5 eV of the Fermi level the density of states, per eV and atom and averaged over about 0.1 eV, is highest (1.01) at −0.65 eV. It stays above half of that from −0.83 to −0.23 eV. Within 1.5 eV of the Fermi level it is lowest (0.26) at +0.50 eV."]}, "run_times": {"this_property": ["Our DFT code, r²SCAN single point with density of states, 2 runs (14 atoms, 245 k-points, 1,521-point k-mesh for the density of states): 65 s to 3.2 min each on 16 vCPUs.", "Of these, the runs added for the analysis of the shells (methods run: r²SCAN) used 51 vCPU-minutes.", "Of these, the runs added for the analysis of the Fermi level (methods run: r²SCAN) used 17 vCPU-minutes.", "A calculation may also rest on runs that weren't added for it."]}}